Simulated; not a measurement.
{"film": "amorphous Si₄O₅N₂", "gas": "H₂O", "method": "Plane-wave PAW DFT in VASP 6.6.1, at Γ, in fixed periodic cells with one neutral molecule or atom of the gas. The learned potential PET-MAD-S 1.6, with D3, proposed the sites and paths, and chose the optimiser's steps. Any structure here was then relaxed on r²SCAN+rVV10's own forces, with a cutoff of 400 eV and VASP's standard PAW datasets for most non-metals. Those settings also gave the vibrations, and leave multiple bonds such as N₂'s about 1% too long. Energies are single points at those structures, with more accurate datasets and a cutoff of 600 eV, in r²SCAN+rVV10, rev-vdW-DF2, PBE0-D3(BJ) and r²SCAN. The last lacks long-range dispersion, and any of them may prefer another site or path than the first's. Spin is assumed to be absent. Energies have no zero-point or thermal term, unless they say so.", "cells": "The film is modelled by 6 periodic cells, with no surface, which were chosen from 32 for a low energy, a wide gap and few dangling bonds. First learned NEP potentials quenched them from the melt at a median of about 4 K/ps and a chosen density, with springs against gas molecules, and the learned PET-MAD-S 1.6 annealed those. r²SCAN, in an earlier build of our DFT code, then aged each by keeping whichever of over 100 local disturbances lowered it, and r²SCAN+rVV10 relaxed it to zero stress. This case tried 5 of them, with their atoms relaxed again in VASP.", "check_against_measurements": "This case has no verdict of its own. r²SCAN+rVV10's medians, with zero-point energy, were compared with measurements by marks that were set beforehand. Plain, melt-quenched amorphous SiO₂ passes, against silica glass. For He, Ne, H₂, O₂, Ar and N₂ the barriers to diffusion are off by 0.11 eV (14%) on average, and the permeabilities, at 200 to 1,000 °C, by a factor of 5. With Kr too, the permeabilities' activation energies are off by 0.16 eV (19%). Ar's barriers are too high, and O₂'s and N₂'s too low. SiO₂ of ordinary density that was built by bond switching is too open: its permeabilities are about 30 times too high, and their activation energies just miss their mark of 25%. A looser set of four barriers to diffusion, whose real films may differ from these cells, is off by 44%, and misses its mark of 35%. He's in amorphous ZrSiO₄ is within 1%, and water's is too low by under 10% in SiO₂ and by about a quarter in porous SiCOH, but H₂'s in hydrogenated carbon is six times too high. Against membranes that probably have pores or defects, with no mark, the activation energies of He and H₂ in SiC:H are six to eight times too high, and in the most methylated SiCOH, He's is about 20% too high and CO₂'s a third of the measured one. So a deposited film may pass a gas far more easily than these cells do.", "known_errors": "These are of the barrier to permeation in r²SCAN+rVV10, with percentages of the values' mean size. A case's cells scatter by 0.42 eV (37%) on average, as a standard deviation, so a median of five is itself rough. In cells of 22 films, nearly all of light elements, eight k-points or single points in a second code (our DFT code) each moved it by under 0.01 eV (under 1%) on average. Relaxing at the final settings moved it by 0.02 eV (1%), mostly through one cell that fell by a fifth. In the learned potential, eight copies of the cell with one molecule lowered it by 0.04 eV (3%) on average, and by up to 0.12 eV, in the 20 that converged. A harder search from another seed gave the same value, to 0.03 eV, in 24 of 28 cells, a lower one in two, a higher one in one, and no path in one. ", "film_alone": {"atoms_in_a_cell": {"N": 20, "O": 50, "Si": 40}, "density_g_per_cm3": 2.5, "median_gap_at_Γ_eV": {"r²SCAN+rVV10": 4.25, "rev-vdW-DF2": 3.69, "PBE0-D3(BJ)": 6.07, "r²SCAN": 4.33}}, "definitions": "A cell's path is the lowest that was found on which the gas can go on without end, in any one direction, through the periodic film. A window is a narrow place between two voids, and a top is a maximum of the energy along a path. The barrier to permeation is the highest top's energy minus the free gas's, and is negative where the whole path lies below that. The barrier to diffusion is that top's energy minus the cell's lowest site's, for a gas that has come to equilibrium among the sites. The gas has to stay whole, with no new covalent bond, though it may bind to a metal's ion, and H₂O, NH₃, HF and H₂ to any cation. Nothing here includes pinholes, cracks, grain boundaries, pores wider than a cell or transport after a reaction, any of which can carry far more in a real film. The potential searched the windows, dropping any hop in which the gas reacts, and it alone shows that a path joins up. DFT converged those of its tops that could be the highest, and their rivals, and then relaxed to both sides of the highest. A ring is a loop of the film's bonds at that top. The gas is followed in straight lines from the top to the minima on both sides, and may cross the smallest ring well before or after the top, which counts only if that ring is still whole. A larger ring is also named if one was found around the gas at the top. A top's lowest vibration is taken for the one along the path, and is left out. The gas's vibrations are harmonic, with the film held. One whose force constant is negative or under 0.05 eV/Å² is listed as soft, and is raised to that wherever it's used. The film's strain energy is that of its atoms as they stand, with the gas taken away, minus the relaxed film's. Two of the film's atoms count as bonded up to 0.33 Å beyond their covalent radii's sum, but not a metal to a metal, Si or Ge, nor two cations that only share an edge. A bond is listed as broken or made only if their distance also changes by more than 0.5 Å.", "cells_with_a_value": 5, "doubts": ["Some of these results are doubtful; see the notes after them."], "median_barrier_to_permeation_eV": {"r²SCAN+rVV10": 0.66, "rev-vdW-DF2": 0.76, "PBE0-D3(BJ)": 0.78, "r²SCAN": 0.89}, "methods_with_dispersion_agree_on_that": {"on_the_sign": true, "spread_eV": 0.12, "as_a_percent_of_r²SCAN+rVV10's": 18}, "median_barrier_to_diffusion_eV": {"r²SCAN+rVV10": 1.3, "rev-vdW-DF2": 1.34, "PBE0-D3(BJ)": 1.36, "r²SCAN": 1.32}, "r²SCAN+rVV10's_medians_with_the_gas's_zero-point_energy_eV": {"permeation": 0.79, "diffusion": 1.3}, "rough_permeability": {"about": "By transition-state theory at each cell's highest top alone: (kT/h) × (q_top/q_gas) × exp(−E/kT) × L²/(3V) ÷ RT. E is the barrier to permeation with no zero-point energy, L the path's repeat and V the cell's volume. q_top is the partition function of the gas's vibrations there, less the lowest, and q_gas the free ideal gas's in a unit volume, both from the bottoms of their wells. Every method takes r²SCAN+rVV10's vibrations. For a dilute gas, the flux through a film is this times the difference in pressure, divided by the thickness. It leaves out other paths and tops, tunnelling, the film's own motion and any change in the film on heating. It's therefore uncertain by a power of ten at best, and by many where the barrier is high, the film is cold or the cells differ. At 25 °C the median cell's lowest site would be half full at about 1e2 Pa, above which the gas isn't dilute and this may not hold.", "median_log10_of_mol_per_m_s_Pa": {"25 °C": {"r²SCAN+rVV10": -28.3, "rev-vdW-DF2": -29.9, "PBE0-D3(BJ)": -30.3, "r²SCAN": -32.1}, "200 °C": {"r²SCAN+rVV10": -23.5, "rev-vdW-DF2": -24.6, "PBE0-D3(BJ)": -24.8, "r²SCAN": -25.9}, "400 °C": {"r²SCAN+rVV10": -21.1, "rev-vdW-DF2": -21.8, "PBE0-D3(BJ)": -22.0, "r²SCAN": -22.8}, "900 °C": {"r²SCAN+rVV10": -18.4, "rev-vdW-DF2": -18.9, "PBE0-D3(BJ)": -19.0, "r²SCAN": -19.4}}, "r²SCAN+rVV10's_in_each_cell": {"25 °C": [-28.3, -33.3, -24.1, -33.0, -18.4], "200 °C": [-23.5, -26.9, -20.9, -27.0, -17.4], "400 °C": [-21.1, -23.7, -19.3, -23.9, -16.9], "900 °C": [-18.4, -20.2, -17.4, -20.7, -16.2]}}, "by_cell": {"cell 1": {"search": "The potential tried 71 windows and relaxed 28 hops among 42 sites, in 24,598 force calls. The path repeats after 19.6 Å. DFT was run at 1 of its 10 tops, and at 0 of rival paths.", "highest_top": {"energy_above_the_free_gas_eV": {"r²SCAN+rVV10": 0.66, "rev-vdW-DF2": 0.76, "PBE0-D3(BJ)": 0.78, "r²SCAN": 0.89}, "r²SCAN+rVV10": {"it_is": "a converged saddle", "zero-point_energy_above_the_free_gas's_eV": 0.13, "gas's_wavenumbers_per_cm": [290, 340, 380, 600, 740, 1600, 3690, 3790], "gas's_bonds_Å": [0.969, 0.97], "nearest_contacts_Å": "H···O 1.88, H···O 2.16, O···Si 2.20, H···O 2.26, H···O 2.34, H···O 2.43", "gas's_Bader_charge": 0.0, "from_its_centre_to_the_untouched_film's_nearest_atom_Å": 1.91, "film's_largest_move_Å": "O 0.50", "film's_strain_energy_eV": 0.78, "film's_bonds_changed": "none", "gas's_atoms_from_its_centre_Å": "O -0.04 -0.02 -0.05; H -0.29 0.58 0.67; H 0.88 -0.27 0.13", "film's_atoms_within_4_Å_of_that_centre": "Si -0.25 1.04 -1.96; O 1.33 0.71 -1.85; O -1.02 2.09 -0.95; O 1.87 -0.50 1.72; O -0.73 -0.63 2.40; O -2.54 -0.50 0.30; N -1.41 -0.22 -2.31; Si 0.74 -1.33 2.55; Si -2.13 -1.18 1.71; Si -2.79 -0.28 -1.30; Si 2.89 0.67 -1.45; O 3.23 -0.56 -0.41; O 0.70 -2.80 1.87; Si 3.42 -0.54 1.21; N -1.92 -2.86 1.48; Si -2.60 2.51 -1.09; O -0.15 1.85 -3.43; O -3.48 1.19 -1.42"}}, "barrier_to_diffusion_eV": {"r²SCAN+rVV10": 1.3, "rev-vdW-DF2": 1.34, "PBE0-D3(BJ)": 1.36, "r²SCAN": 1.32}, "the_step_across_that_top_in_r²SCAN+rVV10": {"gas's_move_Å": 4.5, "film's_largest_move_Å": 0.2, "smallest_ring_found_that_the_gas_passes_through": "Si₆NO₅", "top_above_the_minima_on_its_two_sides,_at_the_relaxations'_settings_eV": [1.12, 1.11]}}, "cell 2": {"search": "The potential tried 71 windows and relaxed 79 hops among 56 sites, in 51,608 force calls. The path repeats after 10.8 Å. DFT was run at 1 of its 8 tops, and at 7 of rival paths.", "highest_top": {"energy_above_the_free_gas_eV": {"r²SCAN+rVV10": 0.93, "rev-vdW-DF2": 1.0, "PBE0-D3(BJ)": 1.01, "r²SCAN": 1.17}, "r²SCAN+rVV10": {"it_is": "a converged saddle", "zero-point_energy_above_the_free_gas's_eV": 0.13, "gas's_wavenumbers_per_cm": [280, 410, 430, 660, 730, 1670, 3590, 3670], "gas's_bonds_Å": [0.971, 0.975], "nearest_contacts_Å": "H···O 1.73, O···Si 2.03, H···N 2.11, H···O 2.17, H···N 2.18, H···O 2.36", "gas's_Bader_charge": -0.04, "from_its_centre_to_the_untouched_film's_nearest_atom_Å": 2.07, "film's_largest_move_Å": "O 0.27", "film's_strain_energy_eV": 1.15, "film's_bonds_changed": "none", "gas's_atoms_from_its_centre_Å": "O -0.06 -0.01 0.03; H 0.79 0.26 0.42; H 0.13 -0.05 -0.92", "film's_atoms_within_4_Å_of_that_centre": "Si -1.68 1.05 0.61; O -0.44 1.69 1.48; O -1.84 1.25 -1.02; O 2.48 -0.15 0.45; O -2.30 -0.45 1.01; N 0.37 -2.15 -1.44; Si -1.90 0.17 -2.22; O 1.48 -2.16 1.41; N -0.33 0.12 -2.97; Si 1.03 -2.88 -0.01; Si 2.51 -0.99 1.90; N -2.39 -1.49 -1.83; Si 0.56 -1.39 -3.03; Si -1.20 -2.70 -2.08; Si 3.67 0.92 0.08; Si -0.10 2.74 2.65; N -2.85 2.32 1.15; O -0.40 -0.84 3.79; Si -3.21 -1.66 1.60; N 2.19 -0.03 3.31"}}, "barrier_to_diffusion_eV": {"r²SCAN+rVV10": 1.63, "rev-vdW-DF2": 1.56, "PBE0-D3(BJ)": 1.6, "r²SCAN": 1.66}, "the_step_across_that_top_in_r²SCAN+rVV10": {"gas's_move_Å": 2.6, "film's_largest_move_Å": 0.6, "smallest_ring_found_that_the_gas_passes_through": "Si₇N₃O₄", "top_above_the_minima_on_its_two_sides,_at_the_relaxations'_settings_eV": [1.42, 0.39]}}, "cell 3": {"search": "The potential tried 73 windows and relaxed 40 hops among 49 sites, in 34,188 force calls. The path repeats after 15.9 Å. DFT was run at 3 of its 11 tops, and at 5 of rival paths. It found a dip beside the highest, and so searched on beyond that.", "highest_top": {"energy_above_the_free_gas_eV": {"r²SCAN+rVV10": 0.42, "rev-vdW-DF2": 0.59, "PBE0-D3(BJ)": 0.52, "r²SCAN": 0.66}, "r²SCAN+rVV10": {"it_is": "a converged saddle", "zero-point_energy_above_the_free_gas's_eV": 0.12, "gas's_wavenumbers_per_cm": [220, 330, 450, 610, 650, 1610, 3640, 3730], "gas's_bonds_Å": [0.97, 0.971], "nearest_contacts_Å": "H···N 1.87, H···N 2.29, H···O 2.29, H···O 2.46, H···O 2.51, H···Si 2.52", "gas's_Bader_charge": -0.03, "from_its_centre_to_the_untouched_film's_nearest_atom_Å": 1.77, "film's_largest_move_Å": "O 0.75", "film's_strain_energy_eV": 0.57, "film's_bonds_changed": "none", "gas's_atoms_from_its_centre_Å": "O 0.02 0.05 -0.04; H 0.58 -0.34 0.65; H -0.83 -0.43 0.00", "film's_atoms_within_4_Å_of_that_centre": "O 2.22 -0.11 -1.17; O -1.18 -1.00 2.19; Si 1.50 -1.39 -1.80; O 1.97 1.84 0.64; N -2.33 -1.52 -0.24; N -0.14 -1.92 -2.15; N 0.32 1.09 2.73; Si 0.79 2.33 1.67; O -2.70 1.24 -0.18; Si 2.71 1.31 -0.68; N -0.61 2.92 0.85; N 2.37 -0.91 1.95; Si -1.20 0.41 2.99; Si -2.29 -1.88 1.45; Si -1.55 -2.56 -1.43; Si -2.23 2.28 0.99; Si -3.26 -0.16 -0.78; O 2.23 -2.58 -0.95; O -2.29 1.42 2.36; Si 1.53 0.03 3.25; O 2.38 2.37 -1.87; N -3.08 -0.19 -2.49"}}, "barrier_to_diffusion_eV": {"r²SCAN+rVV10": 1.01, "rev-vdW-DF2": 1.1, "PBE0-D3(BJ)": 1.04, "r²SCAN": 1.05}, "the_step_across_that_top_in_r²SCAN+rVV10": {"gas's_move_Å": 2.1, "film's_largest_move_Å": 0.6, "smallest_ring_found_that_the_gas_passes_through": "Si₆N₃O₃", "top_above_the_minima_on_its_two_sides,_at_the_relaxations'_settings_eV": [0.03, 0.69]}}, "cell 4": {"search": "The potential tried 74 windows and relaxed 77 hops among 59 sites, in 47,175 force calls. The path repeats after 11.6 Å. DFT was run at 1 of its 8 tops, and at 1 of rival paths.", "highest_top": {"energy_above_the_free_gas_eV": {"r²SCAN+rVV10": 0.89, "rev-vdW-DF2": 1.13, "PBE0-D3(BJ)": 0.89, "r²SCAN": 1.1}, "r²SCAN+rVV10": {"it_is": "a converged saddle", "zero-point_energy_above_the_free_gas's_eV": 0.14, "gas's_wavenumbers_per_cm": [460, 610, 730, 850, 1180, 1660, 2750, 3410], "gas's_bonds_Å": [0.983, 1.015], "nearest_contacts_Å": "H···O 1.38, H···O 1.71, O···Si 1.81, H···O 2.14, H···Si 2.33, H···N 2.38", "gas's_Bader_charge": -0.06, "from_its_centre_to_the_untouched_film's_nearest_atom_Å": 1.59, "film's_largest_move_Å": "O 0.68", "film's_strain_energy_eV": 2.33, "film's_bonds_changed": "none", "gas's_atoms_from_its_centre_Å": "O 0.00 0.02 -0.06; H 0.22 -0.92 0.14; H -0.19 0.57 0.78", "film's_atoms_within_4_Å_of_that_centre": "Si -0.75 0.41 -1.66; O 0.27 -0.93 -2.00; O -0.76 1.37 1.75; N -1.30 1.91 -0.84; O 0.30 -2.27 1.17; O -2.20 -0.33 -1.97; Si -1.86 2.20 0.78; Si 0.74 -1.63 2.61; O 2.07 -0.72 2.39; Si 1.51 -1.81 -2.39; O -0.53 1.14 -3.16; O -2.22 -2.65 0.65; Si -0.79 0.88 3.35; N -0.61 -0.84 3.47; Si -0.80 -3.46 0.79; O 2.15 -2.94 -1.35; O -3.29 1.73 1.45"}}, "barrier_to_diffusion_eV": {"r²SCAN+rVV10": 1.7, "rev-vdW-DF2": 1.88, "PBE0-D3(BJ)": 1.56, "r²SCAN": 1.68}, "the_step_across_that_top_in_r²SCAN+rVV10": {"gas's_move_Å": 4.1, "film's_largest_move_Å": 0.2, "smallest_ring_found_that_the_gas_passes_through": "Si₈N₄O₄", "top_above_the_minima_on_its_two_sides,_at_the_relaxations'_settings_eV": [1.42, 1.15]}}, "cell 5": {"search": "The potential tried 72 windows and relaxed 74 hops among 44 sites, in 50,779 force calls. The path repeats after 11.4 Å. DFT was run at 3 of its 9 tops, and at 13 of rival paths.", "highest_top": {"energy_above_the_free_gas_eV": {"r²SCAN+rVV10": 0.06, "rev-vdW-DF2": 0.12, "PBE0-D3(BJ)": 0.15, "r²SCAN": 0.28}, "r²SCAN+rVV10": {"it_is": "the highest of a few structures that were relaxed across the path, as no saddle converged near the proposed one", "zero-point_energy_above_the_free_gas's_eV": 0.12, "gas's_wavenumbers_per_cm": [250, 340, 420, 470, 700, 1530, 3710, 3830], "gas's_bonds_Å": [0.968, 0.969], "nearest_contacts_Å": "O···Si 2.03, H···O 2.12, H···O 2.15, O···O 2.29, H···O 2.40, H···Si 2.80", "gas's_Bader_charge": 0.02, "from_its_centre_to_the_untouched_film's_nearest_atom_Å": 2.12, "film's_largest_move_Å": "Si 0.31", "film's_strain_energy_eV": 1.15, "film's_bonds_changed": "none", "gas's_atoms_from_its_centre_Å": "O 0.03 0.02 -0.05; H -0.54 0.62 0.45; H 0.03 -0.87 0.34", "film's_atoms_within_4_Å_of_that_centre": "Si 0.39 0.17 -2.04; O 0.65 -1.44 -1.65; O -0.06 1.72 -1.58; O -1.81 0.27 2.11; O -2.08 2.44 0.75; N 2.03 0.55 -2.56; O -3.21 -1.22 0.57; N -0.77 -0.16 -3.45; Si -2.79 -1.01 2.13; Si -2.40 1.78 2.18; Si 0.02 3.30 -1.91; N 3.07 1.90 1.29; Si 1.07 -2.66 -2.59; O 2.49 2.82 -1.16"}}, "barrier_to_diffusion_eV": {"r²SCAN+rVV10": 1.22, "rev-vdW-DF2": 1.13, "PBE0-D3(BJ)": 1.24, "r²SCAN": 1.21}, "the_step_across_that_top_in_r²SCAN+rVV10": {"gas's_move_Å": 3.1, "film's_largest_move_Å": 0.2, "smallest_ring_found_that_the_gas_passes_through": "Si₉N₂O₇", "top_above_the_minima_on_its_two_sides,_at_the_relaxations'_settings_eV": [0.35, 0.41]}}}, "notes_on_the_results": {"doubts": ["The gas broke up or bonded to the film in r²SCAN+rVV10's runs at 1 of 51 sites and tops. Those runs are left out. Many starts force it into tight places, so that share isn't a likelihood. Such a reaction could hold it more tightly, or carry it through in another form. A path also has to go round any hop in which it reacts, which can make the barrier far higher.", "The search in cell 2 stopped at its limit, so a lower path is more likely to have been missed there.", "The search in cell 5 stopped at its limit, so a lower path is more likely to have been missed there."]}, "run_times": ["r²SCAN+rVV10 relaxation and vibrations of the free gas, in VASP (3 atoms): 507 s on 16 vCPUs (Intel Xeon).", "single points in r²SCAN+rVV10, then rev-vdW-DF2, then r²SCAN, then PBE0-D3(BJ), in VASP, 16 runs (3 to 113 atoms): 158 to 2,074 s each on 16 vCPUs (AMD EPYC, Intel Xeon).", "r²SCAN+rVV10 relaxation of the film alone, in VASP, 9 runs (110 atoms): 214 to 650 s each on 16 vCPUs (AMD EPYC, Intel Xeon).", "the search for sites and paths with the learned potential PET-MAD-S 1.6, 5 runs (113 atoms): 5,106 to 10,612 s each on 16 vCPUs (AMD EPYC).", "r²SCAN+rVV10 relaxation of the gas at a site, in VASP, 16 runs (113 atoms): 152 to 556 s each on 16 vCPUs (AMD EPYC, Intel Xeon).", "r²SCAN+rVV10 search for the saddle at a top, in VASP, 37 runs (113 atoms): 327 to 4,231 s each on 16 vCPUs (AMD EPYC, Intel Xeon).", "r²SCAN+rVV10 relaxations from both sides of the highest top, in VASP, 7 runs (113 atoms): 995 to 2,294 s each on 16 vCPUs (AMD EPYC, Intel Xeon).", "single points in r²SCAN+rVV10, in VASP, 10 runs (110 atoms): 126 to 300 s each on 16 vCPUs (AMD EPYC, Intel Xeon).", "r²SCAN+rVV10 vibrations of the gas in the held film, in VASP, 10 runs (113 atoms): 835 to 1,847 s each on 16 vCPUs (AMD EPYC, Intel Xeon)."]}